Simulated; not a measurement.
{"formula": "Cs2UO4", "space_group": "I4/mmm", "property": "infrared spectrum", "method": {"name": "r²SCAN, from the harmonic vibrations at Γ and the Born charges", "program": "dft", "known_error": "In our tests of r²SCAN on 200 measured infrared and Raman lines of 41 crystals, half of the frequencies were within 1.6% and nine in ten within 7%, soft ones worst, but no intensity was compared with a measurement."}, "notes": ["By symmetry, the optical modes are 2A1g + 2Eg, seen in Raman spectra alone; 3A2u + 4Eu, seen in infrared spectra alone; and B2u, seen in neither.", "Only a few kinds of bond are examined in naming a mode's motion, so it may also stretch others.", "The lines are at their harmonic, transverse frequencies. Stability away from Γ wasn't calculated. Intensities are areas, averaged over directions and for a mole of the formula as it's written. A relative one has the largest as 100, and is null where symmetry forbids the line. Brackets give the direction of the field that is absorbed. Only the main shares of the kinetic energy are given.", "In our test on UO₂F₂, two programs' U–O stretches differed by 5 to 7%.", "The values leave out spin–orbit coupling.", "The remaining notes are on the crystal's structure and ground state.", "Where empty 5f levels set the gap, that in r²SCAN can be far narrower than a hybrid functional's, and we haven't tested it against measurement.", "With spin–orbit coupling a gap in r²SCAN is usually too narrow, so it needn't be nearer the real one than the gap without."], "values": {"infrared_active_lines": 7, "strongest_line_cm-1": 385, "its_intensity_km_per_mol": 3507, "total_intensity_km_per_mol": 6556, "highest_polar_longitudinal_frequency_cm-1": 757, "lines": [{"frequency_cm-1": 67, "symmetry": "Eg", "relative_intensity": null, "raman_active": true, "kinetic_energy": "Cs 100%"}, {"frequency_cm-1": 85, "symmetry": "Eu (⊥ c)", "relative_intensity": 2, "raman_active": false, "kinetic_energy": "Cs 53%, U 39%"}, {"frequency_cm-1": 85, "symmetry": "A1g", "relative_intensity": null, "raman_active": true, "kinetic_energy": "Cs 100%"}, {"frequency_cm-1": 88, "symmetry": "A2u (∥ c)", "relative_intensity": 2, "raman_active": false, "kinetic_energy": "Cs 53%, U 36%"}, {"frequency_cm-1": 214, "symmetry": "Eu (⊥ c)", "relative_intensity": 4, "raman_active": false, "kinetic_energy": "O 97%"}, {"frequency_cm-1": 230, "symmetry": "Eg", "relative_intensity": null, "raman_active": true, "kinetic_energy": "O 100%"}, {"frequency_cm-1": 253, "symmetry": "B2u", "relative_intensity": null, "raman_active": false, "kinetic_energy": "O 100%"}, {"frequency_cm-1": 254, "symmetry": "Eu (⊥ c)", "relative_intensity": 45, "raman_active": false, "kinetic_energy": "O 85%"}, {"frequency_cm-1": 300, "symmetry": "A2u (∥ c)", "relative_intensity": 0, "raman_active": false, "kinetic_energy": "O 92%"}, {"frequency_cm-1": 385, "symmetry": "Eu (⊥ c)", "relative_intensity": 100, "raman_active": false, "kinetic_energy": "O 98%", "motion": "stretches U–O"}, {"frequency_cm-1": 666, "symmetry": "A2u (∥ c)", "relative_intensity": 34, "raman_active": false, "kinetic_energy": "O 86%", "motion": "stretches U–O"}, {"frequency_cm-1": 667, "symmetry": "A1g", "relative_intensity": null, "raman_active": true, "kinetic_energy": "O 100%", "motion": "stretches U–O"}]}, "structure": {"cell": {"a": 4.404, "c": 14.974}, "sites": [["Cs", "4e", 0, 0, 0.3445], ["U", "2a", 0, 0, 0], ["O", "4c", 0, 0.5, 0], ["O", "4e", 0, 0, 0.1284]], "relaxed_in": "r²SCAN", "starting_structure": "a calculated one from the Materials Project"}, "ground_state": {"method": "r²SCAN", "program": "dft", "energy_above_hull_meV_per_atom": 0, "magnetic_order": "none"}, "notes_on_the_results": {"notes": ["The Born charges, as means over directions and each element's atoms, are 1.37 for Cs, 6.25 for U and −2.25 for O. A line's dipole needn't follow from the mean Born charges, since their principal values run from 4.84 to 6.95 for U and from −5.91 to −0.90 for O."]}, "run_times": {"this_property": ["r²SCAN DFPT Γ-point phonons, permittivity and Born charges with their ground state (7 atoms, 100 k-points, 240-point k-mesh for the field's response in a reduced basis, 480-point k-mesh for the sum of the electric susceptibility): 1.9 min on 16 vCPUs (AMD EPYC)."]}}